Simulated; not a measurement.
{"formula": "C8H16N2NiS2", "space_group": "C2/c", "property": "relaxed structure and formation energy", "method": {"name": "r²SCAN+rVV10", "program": "dft", "known_error": "On molecular and organic crystals with hydrogen in our tests, none with a Hubbard U, it put 14 formation energies 0.1 eV per atom below their measured enthalpies, and made volumes 5% too small, on average. Its competing phases and elements may have used any of our builds. Put on one zero, their energies agreed within 0.13 meV per atom in nine of ten, but about one magnetic run in fifty ended in another state."}, "notes": ["The hull is built from a list of measured and predicted phases of these elements, in the same method. Most of those were relaxed by a learned potential and then loosely by DFT, which in a few left the potential's cell as it was.", "In our tests the cohesive energies of 22 transition metals missed by 0.4 eV per atom on average, and a compound carries its elements' errors in proportion.", "The formation energy leaves out zero-point energy, which matters with so much hydrogen.", "The cohesive energy is relative to free atoms, and not to free molecules.", "An organic compound can lie far above the hull and still keep, since its bonds change only over high barriers.", "The groups are judged by their atoms' distances, and leave out bonds to metals.", "A label such as H1 counts that element's sites, in the structure's order.", "Our list of phases has no other structure of this formula, so none was compared."], "caution": "Some of these results are doubtful; see the notes after them.", "structure": {"cell": {"a": 15.317, "b": 7.186, "c": 9.567, "beta": 111.12}, "sites": [["N", "8f", 0.0812, 0.2017, 0.2674], ["H", "8f", 0.046, 0.2462, 0.0356], ["H", "8f", 0.0602, 0.4535, 0.1445], ["H", "8f", 0.1023, 0.4447, 0.401], ["H", "8f", 0.1102, 0.2304, 0.4997], ["H", "8f", 0.1814, 0.1298, 0.1768], ["H", "8f", 0.2128, -0.0024, 0.9961], ["H", "8f", 0.2254, 0.271, 0.3391], ["H", "8f", 0.2264, 0.4263, 0.1174], ["Ni", "4e", 0, 0.992, 0.25], ["C", "8f", 0.0325, 0.3109, 0.1292], ["C", "8f", 0.0724, 0.305, 0.3962], ["C", "8f", 0.179, 0.1538, 0.288], ["C", "8f", 0.206, 0.0223, 0.8798], ["S", "8f", 0.1152, 0.1982, 0.7959]], "relaxed_in": "r²SCAN+rVV10", "before_relaxation": {"source": "a measured one from the Crystallography Open Database", "space_group": "C2/c", "cell": {"a": 15.444, "b": 7.248, "c": 9.692, "beta": 109.62}, "sites": [["N", "8f", 0.0808, 0.1997, 0.2704], ["H", "8f", 0.051, 0.2556, 0.0528], ["H", "8f", 0.0586, 0.4352, 0.1477], ["H", "8f", 0.0922, 0.4269, 0.4001], ["H", "8f", 0.0989, 0.2405, 0.4869], ["H", "8f", 0.1876, 0.1358, 0.2012], ["H", "8f", 0.204, 0.0014, 0.9832], ["H", "8f", 0.218, 0.252, 0.3467], ["H", "8f", 0.2377, 0.4321, 0.1129], ["Ni", "4e", 0, 0.9912, 0.25], ["C", "8f", 0.0367, 0.3089, 0.1345], ["C", "8f", 0.0677, 0.3029, 0.395], ["C", "8f", 0.1784, 0.1526, 0.2946], ["C", "8f", 0.2022, 0.0242, 0.8837], ["S", "8f", 0.1145, 0.1984, 0.7972]]}}, "values": {"formation_energy_eV_per_atom": -0.117, "energy_above_hull_meV_per_atom": 149, "cohesive_energy_eV_per_atom": 4.25, "band_gap_eV": 1.92, "gap_is_direct": true, "least_direct_gap_eV": 1.92, "density_g_per_cm3": 1.78, "volume_Å3_per_atom": 8.47, "magnetic_order": "none", "covalent_groups_of_non_metals_per_formula_unit": {"C8H16N2S2": 1}, "dimensions_of_bonding": 0, "is_polar": false, "nearest_neighbours_Å": {"H–C": 1.09, "N–C": 1.48, "C–S": 1.84, "N–Ni": 1.92}, "neighbours": {"N": "3 C (1 at 1.48 and 2 at 1.49 Å) and 1 Ni at 1.92 Å", "H1, H2, H3, H4, H5, H6, H7 and H8": "1 C at 1.09 to 1.10 Å", "Ni": "2 N at 1.92 Å (77° apart) and 2 S at 2.15 Å [NiN₂S₂ square, angles 77 to 101°]", "C1, C2 and C3": "2 H at 1.09 to 1.10 Å (108 to 110° apart), 1 N at 1.48 to 1.49 Å and 1 C at 1.51 to 1.54 Å (N–C–C 107 to 109°)", "C4": "2 H at 1.09 Å (107° apart), 1 C at 1.51 Å and 1 S at 1.84 Å (C–C–S 108°)", "S": "1 C at 1.84 Å and 1 Ni at 2.15 Å (C–S–Ni 95°)"}, "lowest_mixture_of_other_formulas": [{"formula": "(NH4)2S", "space_group": "Fm-3m", "share_of_atoms": 0.379, "formation_energy_eV_per_atom": -0.377, "structure_is_from": "OQMD"}, {"formula": "CH4", "space_group": "I-43m", "share_of_atoms": 0.345, "formation_energy_eV_per_atom": -0.258, "structure_is_from": "the Materials Project"}, {"formula": "C", "share_of_atoms": 0.207}, {"formula": "NiS", "space_group": "P6_3/mmc", "share_of_atoms": 0.069, "formation_energy_eV_per_atom": -0.506}], "energy_above_that_mixture_meV_per_atom": 149}, "measured": ["Measured at an unlisted temperature: a = 15.444 Å, b = 7.248 Å, c = 9.692 Å and β = 109.62° (Zhao et al., Organometallics, 2017; COD 4089284). The relaxed volume is 3.9% smaller. In the measured cell, the relaxed fractional coordinates put every atom but H within 0.09 Å of its measured place, and every H within 0.23 Å. A measured place of H is often rough, above all where it was found with X-rays, which hardly see H and put it too near the atom that it is bonded to.", "Measured: volume 8.81 Å³/atom (296 K, diffraction)."], "notes_on_the_results": {"notes": ["DFT reaches this structure both by itself and after a learned potential has taken the relaxation's first steps. No distortion of lower symmetry was looked for, except any that an order of spins or orbitals brings, so the crystal may be unstable against one.", "The strongest bonds, judged by their lengths, form separate NiC₈N₂H₁₆S₂ groups, and the shortest contact between those is H–H at 2.17 Å. Between atoms other than H it is C–C at 3.57 Å.", "The formation energy is relative to N₂ molecules, H₂ molecules, ferromagnetic fcc Ni, graphite and orthorhombic S₈.", "The relaxed crystal is itself among the listed phases, and the Materials Project or the COD lists a sample in its space group.", "No moments survive from a start with parallel spins.", "The band gap is direct, at the zone-boundary point k = (1, 0, 0). Here k is in the reciprocal axes of the conventional cell.", "In our tests on crystals of molecules, so narrow a gap in r²SCAN+rVV10 was typically 40 to 50% narrower than HSE06's."]}, "run_times": {"relaxation_and_ground_state": ["The learned potential PET-OMat, first guess at the structure, which DFT may not use (58 atoms): 14 s on 4 vCPUs (Intel Xeon).", "r²SCAN+rVV10 single point, 2 runs (58 atoms, spin-polarised): 11 s (18 k-points) and 16 s (30 k-points) on 16 vCPUs (AMD EPYC).", "r²SCAN+rVV10 relaxation, 5 runs (58 atoms): from 9 s (30 k-points, 2 steps) to 23 s (18 k-points, 11 steps) on 16 vCPUs (AMD EPYC), summing to 76 s.", "r²SCAN+rVV10 single point with band energies, 2 runs (58 atoms, 30 k-points): 9 s (bands at 10 k-points) and 18 s (bands at 66 k-points) on 16 vCPUs (AMD EPYC).", "Together these used 36 vCPU-minutes."]}}